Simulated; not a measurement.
{"formula": "TlAuSe6", "space_group": "P-1", "property": "point defect", "of": {"defect": "Au vacancy"}, "method": {"name": "r²SCAN+rVV10 supercell at one k-point, searched from several starting structures in PBEsol, corrected for its size, and set against HSE06's band edges", "program": "VASP 6.6.1, with our DFT code for the band edges and the permittivity, and pydefect 0.10.1 for the correction"}, "notes": ["The remaining notes are on the crystal's structure and ground state.", "Without spin–orbit coupling, a narrow gap in r²SCAN+rVV10 of a compound of Sb, Te, Hg or Tl can be too wide as well as too narrow."], "caution": "Some of these results are doubtful; see the notes after them.", "values": {"stable_charges": null, "transition_levels": null, "formation_energy_with_fermi_level_at_valence_band_top_eV": null, "formation_energy_with_fermi_level_in_mid_gap_eV": null}, "structure": {"cell": {"a": 7.78, "b": 5.314, "c": 6.089, "alpha": 68.89, "beta": 76.44, "gamma": 90.37}, "sites": [["Tl", "1a", 0, 0, 0], ["Au", "1b", 0, 0, 0.5], ["Se", "2i", 0.1835, 0.6359, 0.6415], ["Se", "2i", 0.2963, 0.5189, 0.2967], ["Se", "2i", 0.4371, 0.1999, -0.1013]], "relaxed_in": "r²SCAN+rVV10", "starting_structure": "a calculated one from the Alexandria database"}, "ground_state": {"method": "r²SCAN+rVV10", "program": "our DFT code", "energy_above_hull_meV_per_atom": 82, "magnetic_order": "none"}, "notes_on_the_results": {"notes": ["Charges from +3 to −1 were calculated, in a supercell of 48 atoms whose images lie 11.3 Å apart. There, at one mean-value k-point, away from Γ, VASP relaxed nine defect structures with PBEsol, and then, with r²SCAN+rVV10, the best at each charge that the defect held. A relaxation stops, often at its first step in the second functional, once it is predicted to gain under 4 meV more in the first or 8 meV in the second, and that gain is counted. One that runs out of steps may have up to 50 meV left. The size correction (after Kumagai and Oba) uses a static permittivity taken as 12 to 32 by axis. In our DFT code's perturbation theory with r²SCAN a polar vibration is too near zero in frequency to fix the permittivity, and that vibration is taken as real and very soft.", "The band edges are HSE06's, by our DFT code, 0.9 eV apart. Aligned by the mean electrostatic potential, HSE06's valence-band top lies 0.23 eV below r²SCAN+rVV10's, and its conduction-band bottom 0.19 eV above r²SCAN+rVV10's, whose gap is 0.53 eV with the supercell's settings. These values leave out spin–orbit coupling, which narrows the ground state's gap by 0.09 eV. Unless it is said below, a deep level stays put while those edges move, so its depth changes by that edge's shift.", "The defect's levels aren't settled, since at a charge of +3, +1 and −1 the whole cell rearranged. Started from the same rearrangement, the perfect supercell falls by 1.04 eV in PBEsol, so at the search's rough settings the crystal itself isn't stable.", "These further numbers aren't settled. States at a charge of +3, +1 and −1 aren't counted, since the whole cell rearranged. If they are counted, then by r²SCAN+rVV10's own states, at +3, +1 and −1, (+1/−1) lies 0.44 eV below the conduction-band bottom, and the uncounted state at a charge of +3 misses being stable by 0.45 eV. A rearranged cell's energy may include the 1.04 eV that the perfect supercell gains too. The formation energy in mid-gap is then −0.56 eV, under the conditions of growth that favour the defect most.", "The remaining notes are on the crystal's structure and ground state.", "The crystal's relaxation moved far from the starting structure.", "The crystal's strongest bonds, judged by their lengths, formed layers before its relaxation, and now form a three-dimensional network."], "on_the_method": {"known_error": "This sort of defect wasn't checked systematically, but donors' levels deeper than 0.1 eV were 0.4 eV from measured ones on average, and anion vacancies' 0.6 eV; formation energies were 0.5 eV off for Schottky and Frenkel pairs, nearly all in halides, and a like calculation of neutral oxygen vacancies was 0.8 eV off."}}, "run_times": {"this_property": ["Our DFT code, r²SCAN single point (8 atoms, 48 k-points): 12 s on 4 vCPUs (Intel Xeon).", "Our DFT code, r²SCAN single point (8 atoms, 192 k-points): 13 s on 16 vCPUs (Intel Xeon).", "Our DFT code, r²SCAN single point with band energies (8 atoms, 100 k-points, bands at 304 k-points): 16 s on 16 vCPUs (Intel Xeon).", "Our DFT code, r²SCAN single point with band energies, 2 runs (8 atoms): 23 s (90 k-points, bands at 4 k-points) and 29 s (100 k-points, bands at 29 k-points) on 4 vCPUs (Intel Xeon).", "Our DFT code, HSE06 single point with band energies (8 atoms, 75 k-points, bands at 5 k-points): 4.5 min on 16 vCPUs (Intel Xeon).", "Our DFT code, r²SCAN DFPT Γ-point phonons, permittivity and Born charges with their ground state (8 atoms, 100 k-points, 630-point k-mesh for the density and further k-points of its own for the field's response): 8.4 min on 16 vCPUs (Intel Xeon).", "Our DFT code, r²SCAN DFPT Γ-point phonons with their ground state (8 atoms, 420 k-points): 3.1 min on 16 vCPUs (Intel Xeon).", "pydefect, finite-size charge corrections, 16 runs: 1 to 3 s each on 4 vCPUs, summing to 33 s.", "Its runs, timed or not, include those on the perfect crystal, and any on an element, but not those behind its hull of competing phases."]}}